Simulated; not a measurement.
{"formula": "(O2)RhF5", "space_group": "Immm", "property": "magnetocrystalline anisotropy and orbital moments", "method": {"name": "r²SCAN with spin–orbit coupling, by second variation with a local stand-in for r²SCAN's exchange–correlation kernel in the spins' response", "program": "dft", "known_error": "On 20 ferromagnetic metals in our tests, given their measured structures and orders, it had the measured easy direction for 15 and the anisotropy constant within a factor of two for 10, but another order can reverse its sign."}, "notes": ["These values belong to the calculated collinear order, which may well not be the real one, and another order would have others.", "The finest k-mesh has 3,000 points, with 75 empty bands and a smearing of 0.1 eV.", "An element's sites are numbered as they come in the structure.", "The remaining notes are on the crystal's structure and ground state.", "r²SCAN+rVV10 can give a metal moments that are too large, or that the real one lacks, and can choose the wrong order."], "caution": "The crystal's structure or ground state is in some doubt; see the notes after the results.", "structure": {"cell": {"a": 3.932, "b": 7.295, "c": 8.184}, "sites": [["Rh", "2a", 0, 0, 0], ["O", "4f", 0.3501, 0.5, 0], ["F", "2b", 0, 0.5, 0.5], ["F", "8l", 0, 0.1796, 0.1591]], "relaxed_in": "r²SCAN+rVV10", "starting_structure": "a calculated one from the Alexandria database"}, "values": {"anisotropy_constant_MJ_per_m3": null}, "ground_state": {"method": "r²SCAN+rVV10", "program": "dft", "energy_above_hull_meV_per_atom": 72, "magnetic_order": "ferromagnetic", "kind_of_order_is_decided_in_this_method": false}, "notes_on_the_results": {"notes": ["None of the figures below is given as a value, since it is an oxide or a halide that comes out as a metal, which is often false and then spoils the anisotropy.", "Spin–orbit coupling is added to the collinear state by second variation. In r²SCAN the spin moments within atomic spheres are Rh 1.08, O 0.49, F1 0.05, F2 0.17 μB. The net spin moment gives μ₀M = 0.39 T. The magnetic atoms are taken to be those of Rh.", "The easiest direction comes out as a. Spins along b cost 9.31 meV per magnetic atom more, and along c, the hardest, 10.43. The barrier between the first two is K = 12.71 MJ/m³, to within about 0.34 from the k-points and their smearing.", "Orbital moments within atomic spheres, in second variation, with the spins along a and then along b, and positive where parallel to the atom's spin: Rh 0.119 and 0.094; O −0.021 and 0.001; F1 0.014 and 0.003; F2 0.008 and 0.007 μB.", "The remaining notes are on the crystal's structure and ground state.", "The magnetic order is undecided, since the lowest states are too close to rank with confidence.", "The crystal's O₂ or O₃ groups have unpaired electrons, which r²SCAN+rVV10 spreads into a band. The superoxides of K, Rb and Cs are really insulators (Kováčik et al., 2012, arXiv:1206.1423), and this crystal may well be one too.", "The ground state leaves out spin–orbit coupling, which is strong on Rh, and can change or remove the moments, and with them the order and any gap."]}, "run_times": {"this_property": ["r²SCAN single point with force-theorem magnetic anisotropy, 2 runs (8 atoms, 375 k-points, spin-polarised): 30 s and 58 s (3,000-point k-mesh for the non-self-consistent bands) on 16 vCPUs (AMD EPYC).", "pymatgen, Ewald sums of magnetic dipoles: 2 s on 4 vCPUs (AMD EPYC).", "Together these used 24 vCPU-minutes."]}}